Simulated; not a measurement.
{"formula": "UCo3B2", "space_group": "P6/mmm", "property": "Bader charges", "method": {"name": "r²SCAN, with Bader's analysis of the density", "program": "our DFT code", "known_error": "In our tests on over 100 crystals, our DFT code's and VASP's mean charges of an element differed by 0.01 e in the median, and by about 0.3 e at most, in perchlorates, where our DFT code's match a calculation with all the electrons."}, "notes": ["A Bader charge is not an oxidation state: in a salt it's usually smaller, and in an alloy it also counts how the atoms share the space.", "Our own script averages the atoms' charges, and gives any maximum of the density on a bond between two like atoms of a non-metal or metalloid to those atoms.", "Electrons between the atoms, as in an electride, count as an atom's unless the density has a maximum there.", "The values leave out spin–orbit coupling.", "The remaining notes are on the crystal's structure and ground state.", "A partly filled 5f shell has several states in r²SCAN, and a calculation can end in one that is up to 0.1 eV per atom above the lowest, with another gap and another ranking of the magnetic orders. In our tests, r²SCAN's volumes for metals with moments on uranium ran from 4% too small to 7% too large.", "DFT can miss strong correlation in the 5f bands of uranium, so the real states at the Fermi level may be quite different.", "r²SCAN can give a metal moments that are too large, or that the real one lacks, and can choose the wrong order."], "caution": "The crystal's structure or ground state is in some doubt; see the notes after the results.", "structure": {"cell": {"a": 4.954, "c": 3.005}, "sites": [["U", "1a", 0, 0, 0], ["Co", "3g", 0.5, 0, 0.5], ["B", "2c", "1/3", "2/3", 0]], "relaxed_in": "r²SCAN", "starting_structure": "a measured one from the Crystallography Open Database"}, "values": {"mean_charges_e": {"U": 1.33, "Co": -0.15, "B": -0.44}, "mean_basin_volumes_Å3": {"U": 17.2, "Co": 10.2, "B": 8.0}}, "ground_state": {"method": "r²SCAN", "program": "our DFT code", "energy_above_hull_meV_per_atom": 0, "magnetic_order": "ferromagnetic"}, "notes_on_the_results": {"notes": ["The remaining notes are on the crystal's structure and ground state.", "The ground state's moments on uranium are the spins alone, without the orbital moments that spin–orbit coupling brings. The real moments on uranium, and their order, may be quite different, and in many such metals they vanish.", "Spin–orbit coupling takes the ground state's density of states at the Fermi level from 0.40 to 0.65 per eV per atom. So large a change may come from a sharp peak, and is then unreliable."]}, "run_times": {"this_property": ["Our DFT code, r²SCAN single point with Bader charges (6 atoms, 2,304 k-points, spin-polarised): 51 s on 4 vCPUs (AMD EPYC)."]}}